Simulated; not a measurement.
{"formula": "HoAs", "space_group": "Fm-3m", "property": "orbital make-up of the electronic states", "method": {"name": "r²SCAN, with Löwdin's projections of the states", "program": "our DFT code", "known_error": "In our tests on 61 crystals, our DFT code and VASP agreed within 0.05 eV on a centre and 1 point on a share nine times in ten, but another choice of orbitals often changes a share by 10 to 60% of itself, and typically moves a centre by 0.1 eV, or by 0.3 for an early metal's d and 0.7 for a metal's p."}, "notes": ["Our DFT code projects the states on free atoms' orbitals, made orthogonal by Löwdin's method, and our own script averages over energy, so counts and shares are approximate.", "A shell's centre is the mean energy of the middle 80% of its filled states, over all its element's atoms, and its marks are the means around their 10% and 90% points. Its count includes its share of the bonds, so a formally empty shell has one too.", "Energies are from the Fermi level, and states are counted down to −17 eV. A shell may have gaps between its marks, so its centre is a mean and needn't be a level. Weight in a distant band can pull a mark far out, and the centre too.", "Densities of states are of both spins, and are converged to about 5%, except beside narrow peaks and in dips. Those at the Fermi level are averaged over about 0.1 eV, so beside a steep edge they take in its tail.", "The rest of the states lies in shells that aren't named, such as most elements' outer s, or in no orbital, as between the atoms. Most metals' empty p shells aren't projected on, so their neighbours' counts and shares take in part of that weight.", "The d shell of Ho is wide enough to take in part of the neighbours' states, so its weight in the filled states and at the Fermi level can be too high.", "The remaining notes are on the crystal's structure and ground state.", "Ho is calculated as trivalent, with its 4f electrons held in the core, so their moment and levels are left out. Its PAW file is pslibrary's, regenerated with an added f projector that was set by agreement with VASP."], "values": {"filled_shells": {"Ho 5d": {"electrons_per_atom": 2.0, "centre_eV": null, "lower_mark_eV": null, "upper_mark_eV": -1.3}, "As 4s": {"electrons_per_atom": 1.5, "centre_eV": -10.42, "lower_mark_eV": -10.9, "upper_mark_eV": -9.7}, "As 4p": {"electrons_per_atom": 3.9, "centre_eV": -2.34, "lower_mark_eV": -3.8, "upper_mark_eV": -1.2}}, "states_at_the_fermi_level_per_eV_per_atom": 0.082, "mean_states_per_eV_per_atom_in_ranges_from_the_fermi_level": {"−1.5 to 0 eV": 0.33, "−0.3 to 0 eV": 0.075, "0 to 0.3 eV": 0.082, "0 to 1.5 eV": 0.17}, "shares_at_the_fermi_level_percent": {"Ho 5d": 52, "As 4p": 46, "the rest": 2}, "states_at_the_fermi_level_per_eV_per_atom_of_its_element": {"Ho 5d": 0.085, "As 4s": 0.0, "As 4p": 0.075}}, "structure": {"cell": {"a": 5.774}, "sites": [["Ho", "4a", 0, 0, 0], ["As", "4b", 0.5, 0.5, 0.5]], "relaxed_in": "r²SCAN", "starting_structure": "a measured one from the Crystallography Open Database"}, "ground_state": {"method": "r²SCAN", "program": "our DFT code", "energy_above_hull_meV_per_atom": 0, "magnetic_order_without_4f_moments": "none"}, "notes_on_the_results": {"notes": ["Part of Ho 5d lies far down, among the s bands, which pull its lower mark down to −9.4 eV, and can pull its centre too, which comes out at −2.96 eV, so neither is given as a value.", "Within 1.5 eV of the Fermi level the density of states, per eV and atom and averaged over about 0.1 eV, is highest (0.84) at the lower end of that range. Within 1.5 eV of the Fermi level it is lowest (0.075) at −0.20 eV."]}, "run_times": {"this_property": ["Our DFT code, r²SCAN single point with density of states (2 atoms, 11×11×11 k-mesh, 20×20×20 k-mesh for the density of states): 7 s on 4 vCPUs (AMD EPYC)."]}}